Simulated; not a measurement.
{"formula": "BaGa2As", "space_group": "Cm", "property": "plasma frequency and Fermi velocity", "method": {"name": "r²SCAN+rVV10", "program": "The DFT code and BoltzTraP2 26.3.1", "known_error": "In our tests on 28 metals, its plasma frequencies missed the measured ones by 13% in the median and were mostly too high, most of all in the magnets Fe and FeSn, at 1.7 and 2.6 times the measured."}, "notes": ["BoltzTraP2 interpolated the bands from 765 irreducible k-points. The sums over the Fermi surface are at 300 K, without spin–orbit coupling. The plasma frequency is Drude's, unscreened. All electrons are taken to have one mean free path λ, which isn't calculated. Correlations that make electrons heavier are left out."], "caution": "Some of these results are doubtful; see the notes after them.", "structure": {"cell": {"a": 11.807, "b": 4.318, "c": 8.753, "beta": 115.64}, "sites": [["Ba", "2a", 0, 0, 0], ["Ba", "2a", 0.0585, 0, 0.4934], ["Ga", "2a", 0.2569, 0, 0.8717], ["Ga", "2a", 0.3849, 0, 0.6729], ["Ga", "2a", 0.6383, 0, 0.8409], ["Ga", "2a", 0.7536, 0, 0.1869], ["As", "2a", 0.3806, 0, 0.1884], ["As", "2a", 0.7799, 0, 0.498]], "relaxed_in": "r²SCAN+rVV10", "starting_structure": "a calculated one from the Alexandria database"}, "values": {"plasma_frequency_eV": 1.28, "rms_fermi_velocity_1e5_m_per_s": 4.8, "resistivity_times_mean_free_path_1e-16_ohm_m2": 150, "lowest_plasma_frequency_eV": 0.88, "highest_plasma_frequency_eV": 1.46, "resistivity_times_mean_free_path_along_best_axis_1e-16_ohm_m2": 119, "resistivity_times_mean_free_path_along_worst_axis_1e-16_ohm_m2": 271}, "ground_state": {"method": "r²SCAN+rVV10", "program": "dft", "energy_above_hull_meV_per_atom": 98, "magnetic_order": "none"}, "notes_on_the_results": {"notes": ["The plasma frequency is 1.46 eV along b, 1.41 at 3° from a and 0.88 at 3° from the normal to the ab plane, with a root mean square of 1.28. On their own k-mesh, these sums have 0.068 states per eV and atom at the Fermi level.", "The resistivity times λ is 119 × 10⁻¹⁶ Ω m² along b, 127 at 2° from a and 271 at 2° from the normal to the ab plane, with a harmonic mean of 150.", "In this method it has few carriers, whose number rests on a slight overlap of the bands, so these figures are only rough."]}, "run_times": {"this_property": ["r²SCAN+rVV10 single point with band energies, 5 runs (8 atoms, 240 k-points): from 12 s (bands at 125 k-points) to 1.7 min (bands at 765 k-points) on 16 vCPUs, summing to 2.9 min.", "BoltzTraP2, band interpolation and Boltzmann transport, 3 runs (8 atoms, 3 bands): from 2 s (125 irreducible k-points) to 3 s (765 irreducible k-points) on 4 vCPUs (Intel Xeon), summing to 7 s.", "Together these used 47 vCPU-minutes."]}}